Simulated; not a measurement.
{"formula": "BiMg2FeO6", "space_group": "R3", "property": "surface energy and band edges", "of": {"face": "(2 -1 -1 3)", "terminations": ["Bi, with O at 0.68 Å beneath it as cut", "Mg, with O at 0.62 Å beneath it as cut"]}, "method": {"name": "r²SCAN+U (U = 2.5 eV on Fe) on a slab, with HSE06 for the band edges that are marked so", "program": "dft"}, "notes": ["The slab's two sides differ, so its energy and stress are their means, and any pair of numbers is in the order of the terminations.", "With a U, the d or f electrons at a face may have several states, and no other was sought.", "The slab is bare and stoichiometric. A learned potential (PET-OMat) chose its cut and starting positions, from which r²SCAN+U relaxed it, with its middle held.", "The values leave out spin–orbit coupling.", "The remaining notes are on the crystal's structure and ground state.", "In our tests on oxides, the gap in r²SCAN with a U missed measured ones by 0.5 eV on average, and was about as often too wide as too narrow.", "r²SCAN+U can choose the wrong magnetic order, or give one to a crystal that really has none."], "caution": "Some of these results are doubtful; see the notes after them.", "values": {"mean_surface_energy_J_per_m2": null, "ionisation_energy_eV": null, "electron_affinity_eV": null}, "structure": {"cell": {"a": 5.235, "c": 14.054}, "sites": [["Bi", "3a", 0, 0, 0], ["Mg", "3a", 0, 0, 0.2082], ["Mg", "3a", 0, 0, 0.7088], ["Fe", "3a", 0, 0, 0.4973], ["O", "9b", 0.0091, 0.6986, 0.1042], ["O", "9b", 0.0391, 0.3707, 0.2687]], "relaxed_in": "r²SCAN+U (U = 2.5 eV on Fe)", "starting_structure": "a calculated one from the Alexandria database", "slab": {"atoms": 160, "thickness_A": 18.3, "surface_cell": {"a": 9.07, "b": 11.15, "gamma": 105.7}}}, "ground_state": {"method": "r²SCAN+U", "program": "dft", "energy_above_hull_meV_per_atom": 21, "magnetic_order": "antiferromagnetic"}, "notes_on_the_results": {"notes": ["The slab, or the cell that it's set against, may not have kept the crystal's state of spins and orbitals, since the slab has under a quarter of that cell's gap. So its figures are unreliable, and none is given as a value.", "The cut breaks 10.3 Mg–O (2.03 to 2.17 Å), 6.2 Bi–O (2.07 to 2.17 Å) and 4.1 Fe–O (1.97 to 2.13 Å) bonds per nm², for the two new faces together."], "on_the_method": {"known_error": "None applies, since it gives no value."}}, "run_times": {"this_property": ["The learned potential PET-OMat, first guess at the structure, which DFT may not use (20 atoms): 10 s on 4 vCPUs (AMD EPYC).", "The learned potential PET-OMat, screening and relaxations of candidate slabs, 6 runs: from 67 s (at most 96 atoms, 1 face) to 6.5 min (at most 200 atoms, 6 faces) on 16 vCPUs, summing to 17 min.", "r²SCAN+U single point, 34 runs (spin-polarised): from 13 s (20 atoms, 66 k-points) to 87 min (100 atoms, 66 k-points, cell with vacuum) on 16 vCPUs, summing to 5.0 h.", "r²SCAN+U single point, 2 runs (160 atoms, 30 k-points, spin-polarised, cell with vacuum): 10 min each on 32 vCPUs (Intel Xeon).", "r²SCAN+U relaxation in a fixed cell, 5 runs (spin-polarised, cell with vacuum): from 86 s (40 atoms, 12 k-points, 6 steps) to 6.5 min (60 atoms, 49 k-points, 6 steps) on 16 vCPUs (Intel Xeon), summing to 20 min.", "r²SCAN+U relaxation in a fixed cell (160 atoms, 16 k-points, spin-polarised, cell with vacuum, 7 steps): 7.5 min on 32 vCPUs (Intel Xeon).", "r²SCAN+U single point with band energies (60 atoms, 110 k-points, bands at 38 k-points, spin-polarised, cell with vacuum): 8.0 min on 16 vCPUs (Intel Xeon).", "r²SCAN+U single point with band energies (20 atoms, 32 k-points, bands at 1 k-point, spin-polarised): 56 s on 4 vCPUs (Intel Xeon).", "r²SCAN+U single point with band energies (160 atoms, 30 k-points, bands at 14 k-points, spin-polarised, cell with vacuum): 12 min on 32 vCPUs (Intel Xeon).", "HSE06 single point with band energies (20 atoms, 32 k-points, bands at 1 k-point, spin-polarised): 58 s on 16 vCPUs (AMD EPYC).", "HSE06 single point, 2 runs (spin-polarised, cell with vacuum): 2.6 min (40 atoms, 16 k-points) and 26 min (100 atoms, 6 k-points) on 16 vCPUs.", "Together these used 121 vCPU-hours.", "These runs were for 9 cuts of its faces together."]}}